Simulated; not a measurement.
{"formula": "LaMgCu2Zn2", "space_group": "P-3m1", "property": "plasma frequency and Fermi velocity", "method": {"name": "r²SCAN", "program": "The DFT code and BoltzTraP2 26.3.1", "known_error": "In our tests on 28 metals, its plasma frequencies missed the measured ones by 13% in the median and were mostly too high, most of all in the magnets Fe and FeSn, at 1.7 and 2.6 times the measured."}, "notes": ["BoltzTraP2 interpolated the bands from 558 irreducible k-points. The sums over the Fermi surface are at 300 K, without spin–orbit coupling. The plasma frequency is Drude's, unscreened. All electrons are taken to have one mean free path λ, which isn't calculated. Correlations that make electrons heavier are left out."], "values": {"plasma_frequency_eV": 4.46, "rms_fermi_velocity_1e5_m_per_s": 4.62, "resistivity_times_mean_free_path_1e-16_ohm_m2": 14.0, "lowest_plasma_frequency_eV": 2.88, "highest_plasma_frequency_eV": 5.07, "resistivity_times_mean_free_path_along_best_axis_1e-16_ohm_m2": 11.7, "resistivity_times_mean_free_path_along_worst_axis_1e-16_ohm_m2": 23.4}, "structure": {"cell": {"a": 4.301, "c": 6.981}, "sites": [["La", "1a", 0, 0, 0], ["Mg", "1b", 0, 0, 0.5], ["Cu", "2d", "1/3", "2/3", 0.3121], ["Zn", "2d", "1/3", "2/3", 0.6916]], "relaxed_in": "r²SCAN", "starting_structure": "a calculated one from the Alexandria database"}, "ground_state": {"method": "r²SCAN", "program": "dft", "energy_above_hull_meV_per_atom": 39, "magnetic_order": "none"}, "notes_on_the_results": {"notes": ["The plasma frequency is 5.07 eV in the ab plane and 2.88 along c, with a root mean square of 4.46. On their own k-mesh, these sums have 0.66 states per eV and atom at the Fermi level.", "The resistivity times λ is 11.7 × 10⁻¹⁶ Ω m² in the ab plane and 23.4 along c, with a harmonic mean of 14.0."]}, "run_times": {"this_property": ["r²SCAN single point with band energies, 2 runs (6 atoms, 450 k-points): 13 s (bands at 94 k-points) and 19 s (bands at 238 k-points) on 4 vCPUs (AMD EPYC).", "r²SCAN single point with band energies, 3 runs (6 atoms, 450 k-points): from 9 s to 9 s (both of those: bands at 320 k-points) on 16 vCPUs (AMD EPYC), summing to 27 s.", "BoltzTraP2, band interpolation and Boltzmann transport, 3 runs (6 atoms): from 8 s (5 bands, 94 irreducible k-points) to 10 s (6 bands, 558 irreducible k-points) on 4 vCPUs (Intel Xeon), summing to 28 s.", "Together these used 11 vCPU-minutes."]}}